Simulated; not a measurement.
{"formula": "MgNiGeO4", "space_group": "Imma", "property": "band gap and magnetic moments under pressure", "method": {"name": "r²SCAN+U (U = 2.4 eV on Ni), from cells of slightly less and more volume with the shape and atoms relaxed, at 0 K", "program": "dft", "known_error": "In our tests of r²SCAN on nine mostly stiff crystals without moments, the gap's dE/d ln V was on average 1.0 eV from the measured one and its dE/dP 7 meV per GPa, though a soft crystal's error per GPa can be many times that, and those tests say nothing of a magnet's slopes."}, "notes": ["The remaining notes are on the crystal's structure and ground state.", "In our tests on oxides of divalent Mn or Ni, the gap in r²SCAN with a U was mostly too narrow, by up to 1.8 eV.", "r²SCAN+U can choose the wrong magnetic order, or give one to a crystal that really has none."], "values": {"gap_slope_with_pressure_meV_per_GPa": 20.6, "gap_slope_with_log_volume_eV": -3.65, "least_direct_gap_slope_with_log_volume_eV": -3.65, "log_moment_slope_with_log_volume": 0.0, "hydrostatic_bulk_modulus_GPa": 177}, "structure": {"cell": {"a": 5.875, "b": 5.848, "c": 8.395}, "sites": [["Mg", "4e", 0, 0.25, 0.6369], ["Ni", "4c", 0.25, 0.25, 0.25], ["Ge", "4a", 0, 0, 0], ["O", "8h", 0, 0.0118, 0.2198], ["O", "8i", 0.2218, 0.25, 0.0016]], "relaxed_in": "r²SCAN+U (U = 2.4 eV on Ni)", "starting_structure": "a guess, made by putting other elements into a known structure and scaling its cell"}, "ground_state": {"method": "r²SCAN+U", "program": "dft", "energy_above_hull_meV_per_atom": 43, "band_gap_eV": 2.56, "magnetic_order": "antiferromagnetic"}, "notes_on_the_results": {"notes": ["With 2% less and more volume (steps of 0.02 in ln V), and the shape and atoms relaxed, in the same magnetic order, the pressure changes by +3.70 and −3.38 GPa, which is a bulk modulus of 177 GPa. Each 1% of volume changes a by 0.40%, b by 0.33% and c by 0.27%.", "The r²SCAN+U gap changes by +74 meV when squeezed and by −72 meV when stretched, so dE/d ln V is −3.65 eV and dE/dP is 20.6 meV per GPa.", "The gap stays direct, so the least direct gap has nearly the same slope.", "The integral of the spin density's size, which is 0.29 μB per atom, changes by −0.01% when squeezed and by +0.01% when stretched, so d ln m/d ln V is 0.00.", "The remaining notes are on the crystal's structure and ground state.", "The crystal lies 43 meV per atom above another structure of this formula, one from Alexandria in space group Imma too but with its atoms arranged differently."]}, "run_times": {"this_property": ["r²SCAN+U relaxation in a fixed cell, 6 runs (28 atoms, 150 k-points, spin-polarised): from 30 s (3 steps) to 99 s (4 steps) on 16 vCPUs, summing to 4.7 min.", "r²SCAN+U single point with band energies, 3 runs (28 atoms, 150 k-points, bands at 47 k-points, spin-polarised): 21 to 24 s each on 16 vCPUs, summing to 67 s.", "Together these used 93 vCPU-minutes."]}}